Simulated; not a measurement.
{"formula": "ThRuAsN", "space_group": "P4/nmm", "property": "optical response and colour of a metal", "method": {"name": "r²SCAN", "program": "dft", "known_error": "In our tests on 21 metals, its reflectance near 633 nm missed the measured one by 4 percentage points in the median, but by 19 to 28 in copper, TiN and AuAl₂, and in an earlier test by 38 in VN."}, "notes": ["The spectrum is that of independent particles, without local fields or spin–orbit coupling. The free electrons' damping isn't calculated, but taken as 0.1 eV. The transitions between bands are smeared by 0.1 eV, and their lifetimes, which would smooth peaks and dips, are left out.", "A reflectance is a flat surface's at normal incidence, and the colour is that of its mirror reflection in daylight. They and ε are means over polarisations. The film is free-standing and has that mean ε, and the sunlight is AM1.5G. The sphere is far smaller than the wavelength, and a value for a range is a mean over photon energy. The dip is the lowest clear local minimum from 390 to 750 nm, and its place is only rough.", "The lowest plasmon is taken as the first energy at which ε₁ rises through zero with an ε₂ under 2, or under 5 if that zero is sharp. The strongest peak of energy loss can lie far higher. Over 8 eV ε₁ often grazes zero, so the plasmon can be many eV wide, and another zero could have counted. Its energy hasn't been tested against measurement."], "structure": {"origin_choice": 2, "cell": {"a": 4.117, "c": 8.487}, "sites": [["Th", "2c", 0.25, 0.25, 0.3663], ["Ru", "2a", 0.75, 0.25, 0], ["As", "2c", 0.25, 0.25, 0.8494], ["N", "2b", 0.75, 0.25, 0.5]], "relaxed_in": "r²SCAN", "starting_structure": "a calculated one from the Alexandria database"}, "values": {"unscreened_plasma_energy_of_free_electrons_eV": 2.62, "least_unscreened_plasma_energy_over_polarisations_eV": 0.61, "polarisation_of_plasmon_and_onset": "across c", "lowest_plasmon_eV": 15.11, "interband_onset_eV": null, "reflectance_percent": {"450 nm": 40, "550 nm": 43, "633 nm": 49, "650 nm": 50}, "permittivity_at_633_nm": {"ε1": 9.0, "ε2": 20}, "dip_in_reflectance": {"wavelength_nm": 480, "reflectance_percent": 36}, "interband_ε2": {"0.5 eV": 1.4, "0.75 eV": 4.4, "1 eV": 4.4, "1.25 eV": 5.2, "1.5 eV": 7.6, "2 eV": 19, "3 eV": 10, "5 eV": 11}, "colour_CIELAB": {"L*": 72, "a*": 3, "b*": 6, "C*": 6}, "sunlight_absorbed_by_an_opaque_piece_percent": 59, "daylight_through_a_10_nm_film_percent": 29, "width_of_hyperbolic_range_eV": 0.26, "absorption_of_a_small_sphere_in_water_um2_per_um3": {"400 to 700 nm": 13, "700 to 1350 nm": 2.6}, "mean_interband_ε2_from_800_to_2500_nm": 4.8}, "ground_state": {"method": "r²SCAN", "program": "dft", "energy_above_hull_meV_per_atom": 0, "magnetic_order": "none"}, "notes_on_the_results": {"notes": ["The free electrons' plasma energy is 2.62 eV (3.2 across c and 0.6 along c). The plasmon is given for light polarised across c, where the crystal conducts best. That polarisation's ε₁ first rises through zero at 0.70 eV, but with an ε₂ of 9.2 that is too damped to count as a plasmon. The lowest zero that is sharp, or has little loss, is the plasmon at 15.11 eV.", "Up to 8 eV, the mean ε₂ of the transitions between bands has local peaks of 21 at 1.9 eV, 12 at 4.8 eV and 9.6 at 6.0 eV. For light polarised across c, the ε₂ of the transitions between bands is already over 1 at 0.3 eV, the lowest energy that is looked at, so no onset is given. A clear window, in which it stays under 1 just above the plasmon, is looked for only where the plasmon lies under 5 eV.", "At 633 nm, depending on the polarisation, it reflects 50% across c and 47% along c, a contrast of 3 points.", "Between 0.5 and 5 eV, a small sphere of it in water absorbs with its most prominent peak at 3.56 eV, where its cross-section for each volume is 32 μm² per μm³ and ε is 0.52 + 6.7i for the polarisation that absorbs most. By 5 eV that cross-section has risen further, to 42. The sphere's plasmon needs ε₁ near −3.5 and a small ε₂.", "From 0.3 eV, the lowest energy that is looked at, to 0.56 eV the crystal is hyperbolic: ε₁ is negative for one polarisation and positive for another, and in both larger in size than ε₂. The loss matters least at 0.40 eV, where ε is −43 + 16i across c and 11 + 0.65i along c. Its upper end is set by the negative ε₁, and just beyond it ε is −8.7 + 9.2i across c."]}, "run_times": {"this_property": ["r²SCAN single point with independent-particle optics (8 atoms, 432 k-points, 127 bands, k·p interpolation between the k-points): 1.9 min on 4 vCPUs (Intel Xeon)."]}}